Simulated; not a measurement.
{"formula": "SrPdF6", "space_group": "R-3", "property": "band gap", "method": {"name": "HSE06, without phonons or spin–orbit coupling, but for the values that name the coupling", "program": "dft", "known_error": "We have no test on such crystals, and in our tests on nine compounds of Pd, Pt or Ir without moments, none an oxide, fluoride or chloride, HSE06 missed the measured gap by 0.3 eV on average, either way."}, "notes": ["If this gap lies between the filled and the empty d levels of Pd, excitations within that shell can absorb light far below it.", "Coordinates of k are in the reciprocal axes of the conventional cell."], "caution": "The crystal's structure or ground state is in some doubt; see the notes after the results.", "values": {"band_gap_eV": 4.53, "gap_type": "indirect", "valence_top_at": "zone-boundary point k = (0.5, 0, 0.5)", "conduction_bottom_at": "zone-boundary point k = (0, 0.5, 1)", "least_direct_gap_eV": 4.57, "least_direct_gap_at": "zone-boundary point k = (0, 0.5, 1)", "band_gap_with_spin_orbit_eV": 4.5}, "structure": {"cell": {"a": 5.281, "c": 15.099}, "sites": [["Sr", "3a", 0, 0, 0], ["Pd", "3b", 0, 0, 0.5], ["F", "18f", 0.0352, 0.3088, 0.4254]], "relaxed_in": "r²SCAN", "starting_structure": "a calculated one, made by putting other elements into a structure from the Materials Project or the Crystallography Open Database and relaxing it with the learned potential PET-OMat"}, "ground_state": {"method": "r²SCAN", "program": "dft", "energy_above_hull_meV_per_atom": 37, "band_gap_eV": 2.72, "magnetic_order": "none"}, "notes_on_the_results": {"notes": ["The gap with spin–orbit coupling is HSE06's, less the 0.03 eV that the coupling takes from the gap in r²SCAN on this structure.", "The remaining notes are on the crystal's structure and ground state.", "The crystal lies 37 meV per atom above another structure of this formula, one built by analogy with a form of BaIrF₆, in space group R-3 too but with its atoms arranged differently."]}, "run_times": {"this_property": ["HSE06 single point with band energies (8 atoms, 98 k-points, bands at 2 k-points): 15 s on 16 vCPUs (AMD EPYC).", "r²SCAN+SOC single point with band energies (8 atoms, 98 k-points, with a search for the band edges over many further k-points): 8 s on 16 vCPUs (AMD EPYC).", "Together these used 6.1 vCPU-minutes.", "Of these, the runs added for a study of the band edges with spin–orbit coupling (methods run: r²SCAN+SOC) used 2.1 vCPU-minutes.", "A calculation may also rest on runs that weren't added for it."]}}